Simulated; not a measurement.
{"material": "amorphous Ga₃₇In₃₃Sn₃₀ oxide", "family": "amorphous oxide semiconductors", "design": {"base": "Ga", "second": "Sn", "second_percent": 30, "third": "In", "third_percent": 33, "fourth": null, "fourth_percent": 0}, "nominal_atomic_percent": {"Ga": 13.96, "In": 12.45, "O": 62.26, "Sn": 11.32}, "method": "The learned potential PET-MAD-S 1.6 cooled 6 melts of about 98 atoms (starting temperature 3700 to 4200 K) at 82 to 270 K/ps, with its pressure corrected to DFT's, to 45% of their starting temperature, and then to 300 K in a few ps. r²SCAN+rVV10 then relaxed each glass's atoms and volume at 0 K. Springs kept the hot anions from pairing. So fast a quench leaves more disorder than a real glass has, and the composition may really crystallise or unmix. VASP then calculated the cells in r²SCAN+rVV10 at one k-point, without spin. A cell counts as relaxed if no force is over 0.15 eV/Å. A learned potential proposes how the ions follow a strain or a field, and directions in which it slides are pinned. That can leave one cell's modulus a fifth too high. The moduli are Voigt's averages, an upper bound. Neighbours are counted within 1.32 times the cation's usual distance to its three nearest anions, and their means are over the cations. The mean bond length averages each kind of bond's median. The formation energy is from the elements' crystals and molecules, whose runs had their own cutoff and k-meshes, with no correction. The electrons' responses are plain r²SCAN's. ε∞ is from our DFT code, by perturbation theory on a 3×3×3 mesh, with the cells as VASP had relaxed them. The ions' part of κ is VASP's, with Born charges from a finite field at one k-point. The spectrum is VASP's, of independent electrons on a 3×3×3 mesh, with the empty bands raised by HSE06's shift. Tauc's line is fitted where α is 30,000 to 200,000 per cm, and no gap is given where it ends well below the cells' lowest transitions. The index is at 633 nm, from our DFT code's ε∞, with that spectrum's dispersion.", "check_against_measurements": {"summary": "Against measurements on dense films and bulk glasses of oxides and oxynitrides, this method's mean error, and its root-mean-square error in a change, were: density 1% low and 5% (45 cases); Young's modulus 18% low and 21% (29 cases); index 1% high and 3% (34 cases); dielectric constant κ 3% low and 37% (76 cases); Tauc gap 13% low and 23% (31 cases, and 1 with no value). Over amorphous materials of all sorts, they were 1% high and 2% for 50 bond lengths, and 1% high and 13% for 53 coordination numbers. No formation energy or thermal conductivity was compared. Those cases had ε∞ from VASP's finite field at one k-point, so the index and κ with our DFT code's ε∞ haven't been compared with measurements.", "properties": {"density": {"bar": "met", "least_change_taken_as_resolved": "12%"}, "Young's modulus": {"bar": "missed, with an error in a change of 21% (23% among films), against a bar of 11% and 64% for predicting no change", "least_change_taken_as_resolved": "26%"}, "refractive index": {"bar": "missed, with an error in a change of 4.1% among films, against a bar of 3.5% and 19% for predicting no change", "least_change_taken_as_resolved": "7%"}, "dielectric constant κ": {"bar": "missed, with an error in a change of 37% (45% among films), against a bar of 15% and 90% for predicting no change", "least_change_taken_as_resolved": "57%"}, "mean bond length": {"bar": "missed, with an error in a change of 2.7% among films, against a bar of 2% and 22% for predicting no change", "least_change_taken_as_resolved": "4%"}, "mean coordination number": {"bar": "missed, with an error in a change of 13% (15% among films), against a bar of 10% and 69% for predicting no change", "least_change_taken_as_resolved": "17%"}}}, "density_g_per_cm3": {"mean": 6.207, "standard_error": 0.06, "cells": 6}, "youngs_modulus_gpa": {"mean": 115.843, "standard_error": 3.293, "cells": 6}, "refractive_index": {"mean": 2.062, "standard_error": 0.006, "cells": 4}, "static_dielectric_constant": {"mean": 13.311, "standard_error": 0.597, "cells": 4}, "mean_coordination": {"mean": 5.318, "standard_error": 0.048, "cells": 6}, "mean_bond_length_angstrom": {"mean": 2.043, "standard_error": 0.003, "cells": 6}, "formation_energy_ev_per_atom": {"mean": -1.847, "standard_error": 0.009, "cells": 6}, "reuss_lower_bound_on_youngs_modulus_gpa": 107.704, "neighbours": {"Ga": {"O": {"number": 4.554, "median_distance_angstrom": 1.894}}, "In": {"O": {"number": 5.767, "median_distance_angstrom": 2.163}}, "O": {"Ga": {"number": 1.027, "median_distance_angstrom": 1.894}, "In": {"number": 1.144, "median_distance_angstrom": 2.163}, "Sn": {"number": 1.052, "median_distance_angstrom": 2.059}}, "Sn": {"O": {"number": 5.776, "median_distance_angstrom": 2.059}}}, "notes_on_the_results": {"remarks": ["1 of the 6 melts showed Bragg peaks at first, and ended amorphous only when cooled again, faster.", "HSE06's highest filled and lowest empty levels at Γ, which may be a defect's, lie 2.63, 2.75, 2.45, 2.22 eV apart in the cells. It puts the six levels on each side of the gap 1.14 eV further apart, on average, than r²SCAN does.", "No Tauc gap is given, since the fitted line ends below the cells' lowest transitions.", "The cells' own indices are 2.069, 2.072, 2.045, 2.063, and those cells' mean density is 6.167 g/cm³."]}, "run_times": ["r²SCAN response to a field in our DFT code, 4 runs (98 to 101 atoms): 25 to 30 s each on one H100."]}